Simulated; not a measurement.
{"material": "amorphous C₆₇B₂₆Si₇ at 3.052 g/cm³", "family": "covalent amorphous films", "design": {"base": "C", "second": "B", "second_percent": 26, "third": "Si", "third_percent": 7, "fourth": null, "fourth_percent": 0, "packing": 102}, "nominal_atomic_percent": {"B": 26.0, "C": 67.0, "Si": 7.0}, "method": "Learned potentials (NEPs) cooled 6 melts of about 100 atoms (starting temperature 4400 to 4700 K) at 9.7 to 170 K/ps, at the design's density. Of several coolings of each, the amorphous one of lowest energy was annealed by the learned potential PET-MAD. The amorphous ones were 6 from NEP89. r²SCAN+rVV10 then relaxed each glass's atoms at 0 K. Springs hindered gas molecules from forming while it was hot, and where there is Si they also hinder any O from bonding to C or H. The density is an input. So fast a quench leaves far more dangling bonds than a real film has, and the composition may really crystallise or unmix. VASP then calculated the cells in r²SCAN+rVV10 at one k-point, without spin. A cell counts as relaxed if no force is over 0.15 eV/Å. A learned potential proposes how the ions follow a strain or a field, and directions in which it slides are pinned. That can leave one cell's modulus a fifth too high. The moduli are Voigt's averages, an upper bound. Neighbours are counted within 0.4 Å of the sum of their covalent radii but not across four-membered rings, and their means are over the atoms other than hydrogen. The mean bond length averages each kind of bond's median, and leaves out bonds to hydrogen. The formation energy is from the elements' crystals and molecules, whose runs had their own cutoff and k-meshes, with no correction. The electrons' responses are plain r²SCAN's. The spectrum is of independent electrons on a finer mesh, with the empty bands raised by HSE06's shift. The index is at 633 nm, from ε∞ in a finite field, with that spectrum's dispersion. A defect's absorption can pull a cell's index below √ε∞.", "check_against_measurements": {"summary": "Against measurements on deposited films, at their measured densities, this method's mean error, and its root-mean-square error in a change, were: Young's modulus 15% high and 31% (9 cases, and 4 with no value); index 31% high and 76% (10 cases, and 7 with no value); dielectric constant κ 4% low and 23% (13 cases, and 1 with no value). Over amorphous materials of all sorts, they were 1% high and 2% for 50 bond lengths, and 1% high and 13% for 53 coordination numbers. The index did no better than predicting no change. No formation energy or thermal conductivity was compared.", "properties": {"Young's modulus": {"bar": "missed, with an error in a change of 31%, against a bar of 22% and 143% for predicting no change", "least_change_taken_as_resolved": "37%"}, "dielectric constant κ": {"bar": "missed, with an error in a change of 23%, against a bar of 15% and 40% for predicting no change", "least_change_taken_as_resolved": "27%"}, "mean bond length": {"bar": "missed, with an error in a change of 2.7% among films, against a bar of 2% and 22% for predicting no change", "least_change_taken_as_resolved": "4%"}, "mean coordination number": {"bar": "missed, with an error in a change of 13% (15% among films), against a bar of 10% and 69% for predicting no change", "least_change_taken_as_resolved": "17%"}}, "failed": {"refractive index": "an error in a change of 76%, against a bar of 3.5% and 18% for predicting no change"}}, "caution": "Some of these results are doubtful; see the notes after them.", "density_g_per_cm3": {"mean": 3.052, "standard_error": 0.0, "cells": 6}, "youngs_modulus_gpa": {"mean": 502.235, "standard_error": 6.942, "cells": 5}, "mean_coordination": {"mean": 4.063, "standard_error": 0.024, "cells": 6}, "mean_bond_length_angstrom": {"mean": 1.64, "standard_error": 0.002, "cells": 6}, "formation_energy_ev_per_atom": {"mean": 0.496, "standard_error": 0.008, "cells": 6}, "pressure_gpa": {"mean": 14.14, "standard_error": 0.821, "cells": 6}, "reuss_lower_bound_on_youngs_modulus_gpa": 486.132, "neighbours": {"B": {"B": {"number": 0.782, "median_distance_angstrom": 1.813}, "C": {"number": 3.051, "median_distance_angstrom": 1.598}, "Si": {"number": 0.288, "median_distance_angstrom": 2.114}}, "C": {"B": {"number": 1.184, "median_distance_angstrom": 1.598}, "C": {"number": 2.408, "median_distance_angstrom": 1.532}, "Si": {"number": 0.366, "median_distance_angstrom": 1.884}}, "Si": {"B": {"number": 1.071, "median_distance_angstrom": 2.114}, "C": {"number": 3.5, "median_distance_angstrom": 1.884}, "Si": {"number": 0.286, "median_distance_angstrom": 2.45}}}, "notes_on_the_results": {"remarks": ["Cell 2 gave no elastic constants. The learned potential, which proposes the ions' moves, kept sliding into other minima.", "Cell 2 gave no response to a field. Its ε∞ was very uneven or far too large, as a level in the gap can make it, and is left out.", "Cell 3 gave no response to a field. Its gap in r²SCAN is under 0.25 eV, which is too narrow for a finite field.", "Cell 4 gave no response to a field. The electrons didn't reach self-consistency.", "Cell 1's response to a field is kept, but is doubtful. Its gap in r²SCAN is under 0.25 eV on the spectrum's finer mesh, and defect levels often inflate such a cell's ε∞, which here is 11.6.", "HSE06's highest filled and lowest empty levels at Γ, which may be a defect's, lie 0.86, 0.85, 0.60, 0.54 eV apart in the cells. It puts the six levels on each side of the gap 0.60 eV further apart, on average, than r²SCAN does."]}, "run_times": ["melt and quenches on learned NEPs in LAMMPS, and an anneal on PET-MAD-S 1.6, 6 runs (100 atoms): 3,994 to 8,562 s each on 4 vCPUs (AMD EPYC, Intel Xeon).", "r²SCAN+rVV10 relaxation in VASP, 6 runs (100 atoms): 240 to 1,024 s each on 16 vCPUs (AMD EPYC, Intel Xeon).", "r²SCAN response to a field in VASP, 2 runs (100 atoms): 946 to 1,347 s each on 16 vCPUs (AMD EPYC).", "r²SCAN+rVV10 force constants in VASP (100 atoms): 928 s on 16 vCPUs (AMD EPYC).", "r²SCAN+rVV10 elastic constants in VASP, 5 runs (100 atoms): 335 to 1,223 s each on 16 vCPUs (AMD EPYC, Intel Xeon).", "HSE06 levels in VASP, 4 runs (100 atoms): 59 to 171 s each on 16 vCPUs (AMD EPYC).", "r²SCAN optical spectrum in VASP, 4 runs (100 atoms): 147 to 346 s each on 16 vCPUs (AMD EPYC, Intel Xeon).", "r²SCAN+rVV10 force constants in VASP, with no result: 562 s on 16 vCPUs (AMD EPYC).", "r²SCAN+rVV10 elastic constants in VASP, with no result: 396 s on 16 vCPUs (AMD EPYC).", "r²SCAN response to a field in VASP, with no result, 2 runs: 125 to 2,790 s each on 16 vCPUs (AMD EPYC)."]}